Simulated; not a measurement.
{"formula": "Sr3Pd2Ge4", "space_group": "C2/m", "property": "relaxed structure and formation energy", "method": {"name": "r²SCAN", "program": "dft", "known_error": "On alloys and other crystals with few anions or none in our tests, it missed measured formation enthalpies by 0.05 eV per atom and volumes by 1.5% on average. Its competing phases and elements may have used any of our builds. Put on one zero, their energies agreed within 0.13 meV per atom in nine of ten, but about one magnetic run in fifty ended in another state."}, "notes": ["A learned potential took the relaxation's first steps, and DFT finished it. No distortion of lower symmetry was looked for, except any that an order of spins or orbitals brings, so the crystal may be unstable against one.", "The hull is built from a list of measured and predicted phases of these elements, in the same method. Most of those were relaxed by a learned potential and then loosely by DFT, which in a few left the potential's cell as it was.", "In our tests the cohesive energies of 22 transition metals missed by 0.4 eV per atom on average, and a compound carries its elements' errors in proportion.", "The states at the Fermi level are averaged over about 0.1 eV.", "A label such as Sr1 counts that element's sites, in the structure's order.", "The formation energy is relative to fcc Sr (ferromagnetic in r²SCAN, unlike the real metal; the moments lower that metal by about 8 meV per Sr atom), fcc Pd (ferromagnetic in r²SCAN, unlike the real metal; the moments lower that metal by about 10 meV per Pd atom) and diamond Ge.", "Our list of phases has no other structure of this formula, so none was compared."], "values": {"formation_energy_eV_per_atom": -0.751, "energy_above_hull_meV_per_atom": 16, "cohesive_energy_eV_per_atom": 3.99, "band_gap_eV": 0.0, "states_at_fermi_level_per_eV_per_atom": 0.39, "unenhanced_sommerfeld_coefficient_mJ_per_K2_per_mol_of_atoms": 0.91, "density_g_per_cm3": 5.74, "volume_Å3_per_atom": 24.63, "magnetic_order": "none", "dimensions_of_bonding": 3, "is_polar": false, "nearest_neighbours_Å": {"Pd–Ge": 2.43, "Sr–Ge": 3.34}, "neighbours": {"Sr1": "8 Ge (4 at 3.35, 2 at 3.45 and 2 at 3.52 Å) and 4 Pd at 3.36 Å", "Sr2": "8 Ge at 3.34 to 3.52 Å and 4 Pd (2 at 3.37, 1 at 3.45 and 1 at 3.47 Å)", "Pd": "3 Ge (2 at 2.43 and 1 at 2.48 Å) and 6 Sr at 3.36 to 3.47 Å", "Ge1": "2 Pd at 2.43 Å, 1 Ge at 2.49 Å and 6 Sr at 3.37 to 3.46 Å", "Ge2": "1 Pd at 2.48 Å, 2 Ge at 2.52 Å and 6 Sr (2 at 3.34, 2 at 3.35 and 2 at 3.52 Å)"}, "lowest_mixture_of_other_formulas": [{"formula": "Sr2PdGe3", "space_group": "Fmmm", "share_of_atoms": 0.667, "formation_energy_eV_per_atom": -0.753, "structure_is_from": "Alexandria"}, {"formula": "SrPdGe", "space_group": "P2_1/c", "share_of_atoms": 0.333, "formation_energy_eV_per_atom": -0.797, "structure_is_from": "Alexandria"}], "energy_above_that_mixture_meV_per_atom": 16}, "structure": {"cell": {"a": 12.093, "b": 4.137, "c": 8.94, "beta": 97.69}, "sites": [["Sr", "2a", 0, 0, 0], ["Sr", "4i", 0.3306, 0, 0.3343], ["Pd", "4i", 0.3913, 0, 0.7221], ["Ge", "4i", 0.0524, 0, 0.389], ["Ge", "4i", 0.2813, 0, 0.9372]], "relaxed_in": "r²SCAN", "before_relaxation": {"source": "a calculated one from the Alexandria database", "space_group": "C2/m", "cell": {"a": 12.127, "b": 4.189, "c": 8.992, "beta": 98.3}, "sites": [["Sr", "2a", 0, 0, 0], ["Sr", "4i", 0.3306, 0, 0.3347], ["Pd", "4i", 0.3916, 0, 0.722], ["Ge", "4i", 0.0525, 0, 0.3889], ["Ge", "4i", 0.2815, 0, 0.9375]]}}, "notes_on_the_results": {"notes": ["The relaxed crystal is itself among the listed phases, one from Alexandria.", "No moments survive from a start with parallel spins."]}, "run_times": {"relaxation_and_ground_state": ["The learned potential PET-MAD, first guess at the structure, which DFT may not use (9 atoms): 14 s on 4 vCPUs (AMD EPYC).", "r²SCAN single point, 2 runs (9 atoms): 15 s (162 k-points, light settings) and 16 s (48 k-points, spin-polarised) on 4 vCPUs (AMD EPYC).", "r²SCAN single point, 2 runs (9 atoms): 10 s (162 k-points, spin-polarised, light settings) and 11 s (432 k-points) on 16 vCPUs (AMD EPYC).", "r²SCAN relaxation, 2 runs (9 atoms): 14 s (200 k-points, 6 steps) and 16 s (432 k-points, 4 steps) on 16 vCPUs (AMD EPYC).", "r²SCAN single point with band energies (9 atoms, 200 k-points, bands at 282 k-points): 14 s on 16 vCPUs (AMD EPYC).", "Together these used 20 vCPU-minutes."]}}